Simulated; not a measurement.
{"formula": "NaBa4Sb3O12", "space_group": "Im-3m", "property": "point defect", "of": {"defect": "Na vacancy"}, "method": {"name": "HSE06 supercell at one k-point, with the atoms held where r²SCAN left them after a search in PBEsol, and corrected for its size", "program": "VASP 6.6.1, with our DFT code for the band gap and the permittivities, and pydefect 0.10.1 for the correction", "known_error": "This sort of defect wasn't checked systematically, but donors' levels deeper than 0.1 eV were 0.3 eV from measured ones on average, and anion vacancies' 0.5 eV; it binds localised holes less deeply than our study in r²SCAN, by up to 2 eV in the widest gaps."}, "notes": ["Charges from +1 to −1 were calculated, in a supercell of 80 atoms whose images lie 11.7 Å apart. There, at one mean-value k-point, away from Γ, VASP relaxed eight defect structures with PBEsol, and then, with r²SCAN, the best at each charge that the defect held. A relaxation stops, often at its first step in the second functional, once it is predicted to gain under 4 meV more in the first or 8 meV in the second, and that gain is counted. One that runs out of steps may have up to 50 meV left. The size correction (after Kumagai and Oba) uses a static permittivity of 23.", "VASP then ran HSE06 on three of the defect's structures and on the perfect cell, with the atoms held. Those are the states that were stable in r²SCAN or might become so, and the hybrid hasn't tested any other charge. The valence-band top is the perfect cell's highest level, moved by r²SCAN's step from its k-point to the true top, and the gap of 3.6 eV is HSE06's by our DFT code. These values leave out spin–orbit coupling, which hardly changes the ground state's gap.", "Only the nearest neighbours are listed, so longer bonds may be left out.", "The remaining notes are on the crystal's structure and ground state.", "The gap in r²SCAN is typically 20 to 30% too narrow, by our tests."], "caution": "Some of these results are doubtful; see the notes after them.", "values": {"host_band_gap_eV": 3.58, "stable_charges": [1, 0, -1], "further_charges_may_be_stable": true, "transition_levels": [{"charges": "+1/0", "above_valence_band_eV": 0.07, "below_conduction_band_eV": 3.51}, {"charges": "0/-1", "above_valence_band_eV": 0.43, "below_conduction_band_eV": 3.15}]}, "structure": {"cell": {"a": 8.3}, "sites": [["Na", "2a", 0, 0, 0], ["Ba", "8c", 0.25, 0.25, 0.25], ["Sb", "6b", 0, 0.5, 0.5], ["O", "12d", 0.25, 0, 0.5], ["O", "12e", 0.2724, 0, 0]], "relaxed_in": "r²SCAN", "starting_structure": "a measured one from the Crystallography Open Database"}, "ground_state": {"method": "r²SCAN", "program": "our DFT code", "energy_above_hull_meV_per_atom": 0, "magnetic_order": "none"}, "notes_on_the_results": {"notes": ["As the Fermi level rises through the gap, the defect's charge goes from +1 to 0, then −1. (+1/0) lies 0.07 eV above the valence-band top and 3.51 eV below the conduction-band bottom. (0/−1) lies 0.43 eV above the valence-band top and 3.15 eV below the conduction-band bottom.", "Counting from the valence-band top, the study from r²SCAN's energies, in the same gap, has (0/−1) at 0.68 eV. That study's energy at a charge of 0 isn't plain r²SCAN's, whose self-interaction tends to spread a carrier. The trapped hole's energy is taken from its orbital, as calculated in the same structure without that carrier.", "At a charge of −1, its 6 nearest O (at first 2.26 Å away) move by under 0.05 Å on average. At a charge of 0, with one unpaired electron and 62% of the atoms' spin on one O, its 6 nearest O (at first 2.26 Å away) move about 0.05 Å outwards. At a charge of +1, one O atom nearby moves 1.8 Å, and then has 1 O at 1.48 Å.", "At a charge of +1, HSE06 leaves a force of 1.4 eV/Å, net of any in the perfect cell, on an atom, so that state might gain up to some tenths of an eV by relaxing. With self-interaction taken out, the study in r²SCAN traps a hole 0.68 eV from the valence-band top, at a charge of 0. Methods can differ by half an eV or more on such a carrier, even on one structure.", "No starting structure put a second hole into the first one's distortion, so a state with two may lie lower than any here, which would deepen its level or add one.", "The level (+1/0) lies so near the valence-band top that the charge +1 may not be stable. In the study in r²SCAN, the last hole at a charge of +1 is bound hardly more deeply, if at all, than one that traps itself in the perfect crystal, which gains 0.47 eV with its self-interaction avoided. So it may belong or pass to the host, and that charge may not be stable. HSE06 often makes so wide a gap too narrow, by a few tenths of an eV or, in the widest, by over 2 eV, so levels may lie further from one edge or both than is given, and one just inside the true gap may be missed."]}, "run_times": {"this_property": ["Our DFT code, r²SCAN single point (20 atoms, 32 k-points): 13 s on 4 vCPUs (Intel Xeon).", "Our DFT code, HSE06 single point (20 atoms, 32 k-points): 36 s on 16 vCPUs (Intel Xeon).", "Our DFT code, r²SCAN single point with band energies (20 atoms, 4×4×4 k-mesh, bands at 4 k-points): 13 s on 4 vCPUs (Intel Xeon).", "Our DFT code, r²SCAN DFPT Γ-point phonons, permittivity and Born charges with their ground state (20 atoms, 4×4×4 k-mesh, further k-points of its own for the field's response): 60 s on 16 vCPUs (Intel Xeon).", "pydefect, finite-size charge corrections, 12 runs: 2 to 3 s each on 4 vCPUs, summing to 26 s.", "Its runs, timed or not, include those on the perfect crystal, and the semilocal search for the defect's structures."]}}